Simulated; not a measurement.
{"title": "The residual resistivity of NiSi2 (fluorite) with Co on sites of Ni, 2.9 for each 100 of all its sites, which is 9% of its Ni sites", "composition, at.%": {"Ni": 30.4, "Si": 66.7, "Co": 2.9}, "the perfect crystal": "NiSi2 (fluorite), Fm-3m (225)", "series": ["The residual resistivity of NiSi2 (fluorite) with Co on sites of Ni", "The residual resistivity of NiSi2 (fluorite) with defects, about 3 for each 100 of all the crystal's sites", "The residual resistivity of silicides with Co on sites of the other element, about 3 for each 100 of all the crystal's sites"], "method": "The Kubo–Greenwood formula, summed by our own script on the levels and velocities of plane-wave PAW DFT in VASP 6.6.1, in r²SCAN, PBEsol and LDA, all on structures that PBEsol relaxed at 400 eV on 2×2×2 k-points. Each method has one self-consistent run on each cell, on 8 other inequivalent k-points, at 400 eV, with a Gaussian smearing of 0.1 eV and the PBE PAW datasets Si, Co and Ni. These cells have no spin, since PBEsol, begun with parallel moments, had kept none over 0.15 μB by the end of its relaxation, though its iterations can lose weak ones. A periodic cell conducts perfectly by itself, so each one's conductivity, as a mean over directions, was summed with an added scattering rate η of 0.1 to 0.5 eV (a Lorentzian's half width), and fitted to 1/(ρ + aη) + cη. The result is the cells' mean ρ, and the extrapolation is our own. The atoms are at rest, so it leaves out phonons, as well as grain boundaries, surfaces, spin–orbit coupling and localisation beyond the cell.", "structures found by": "Three supercells of different shapes each had 69 Ni and 138 Si sites. In each, 6 random Ni atoms were replaced by Co. Each cell was shaken and relaxed on the learned potential PET-MAD, and PBEsol then relaxed its atoms and its cell. The disorder is frozen in, and wasn't annealed. We didn't calculate whether the crystal would hold so much, or would hold it in this form, so a real film may instead have other defects, clusters or a second phase.", "our tests": "We compared about 680 of our results with about 3 defects for each 100 sites, in PBEsol, with the dilute limit by another method and program, which they needn't match exactly. In hosts with ample carriers, about 530 defects with no spin gave a median of 0.99 times that limit, with four fifths between 0.78 and 1.22 times, and all between 0.3 and 2.5. Another 70 weak scatterers, whose limit is under 5 µΩ·cm, gave 0.8 to 2.3 times, and 34 that were run with spin 0.2 to 1.9. In semimetals and other hosts with few carriers, 46 gave 0.1 to 3.3 times. That leaves out the cases that we call unresolved and ten whose guests lay in another place, and no larger amount was compared. The functionals share these errors, so their spread is no bound on them.", "lab check": "This method narrowly passed its lab check on crystals. r²SCAN (or PBEsol, for three with moments) was off by a factor of 1.32 on average, where our limit for passing is 1.35, against the measured residual resistivities of 21 crystals with 2 to 26% of vacancies or solutes. It gave 0.6 to 1.3 times the measured value, but 3.5 times for one nitride whose perfect crystal is unstable. It put in the right order all ten pairs that differ only in amount, and whose measured values differ by over 20%. None had interstitials or exchanged atoms, and none was of NiAl, TiN, Ru, Mo, Rh or Ir.", "doubts": ["The perfect crystal should give zero, but gives 1.5 µΩ·cm in r²SCAN, 0.89 µΩ·cm in PBEsol and 0.79 µΩ·cm in LDA, as the fit can take low transitions between a crystal's own bands for scattering. This value may be too high by about as much.", "Some of these results are doubtful; see the notes after them."], "the methods' range, as % of their mean": 20, "each element's rough share of the states at the Fermi level within the atoms' spheres, in r²SCAN, %": {"Ni": 60, "Si": 34, "Co": 6}, "the first cell": {"vectors, Å": [[5.371, -8.058, 8.05], [-10.767, -8.084, -2.692], [8.062, -8.072, -10.752]], "atoms, Å": [["Si", 1.32, -14.82, -9.43], ["Si", 4.03, -12.12, -6.73], ["Si", 4.03, -12.12, -9.42], ["Si", 6.73, -9.42, -6.72], ["Si", 6.72, -9.42, -9.41], ["Si", -1.34, -14.82, -9.43], ["Si", 1.34, -17.5, -6.74], ["Si", 4.04, -14.81, -4.06], ["Si", 4.03, -14.82, -6.73], ["Si", 6.72, -12.11, -4.04], ["Si", 6.71, -12.12, -6.73], ["Si", -1.36, -17.49, -6.74], ["Si", -1.35, -17.48, -9.43], ["Si", 1.34, -14.81, -6.74], ["Si", 4.03, -17.48, -4.06], ["Si", 6.71, -14.79, -1.37], ["Si", 6.7, -14.81, -4.06], ["Si", 9.41, -12.1, -1.35], ["Si", 9.41, -12.1, -4.04], ["Si", 1.34, -17.49, -4.05], ["Si", 6.71, -17.49, -1.37], ["Si", 4.03, -6.73, -6.72], ["Si", 9.4, -14.79, -1.36], ["Si", 1.33, -20.18, -1.36], ["Si", 1.32, -20.18, -4.06], ["Si", 4.02, -17.49, -1.37], ["Si", -1.35, -12.13, -9.42], ["Si", 1.34, -9.42, -6.72], ["Si", -1.36, -14.81, -6.74], ["Si", 1.33, -12.11, -4.04], ["Si", 1.33, -12.11, -6.73], ["Si", 4.03, -9.42, -4.04], ["Si", 4.03, -9.42, -6.73], ["Si", -4.05, -14.81, -6.73], ["Si", -4.04, -14.81, -9.42], ["Si", -1.35, -12.11, -6.72], ["Si", 1.34, -14.8, -4.05], ["Si", 4.02, -12.1, -1.35], ["Si", 4.02, -12.12, -4.04], ["Si", 6.72, -9.41, -1.35], ["Si", 6.71, -9.41, -4.04], ["Si", -1.35, -14.8, -4.04], ["Si", 1.33, -17.49, -1.36], ["Si", 4.02, -14.79, 1.34], ["Si", 4.02, -14.79, -1.36], ["Si", 6.71, -12.1, 1.33], ["Si", 6.71, -12.1, -1.35], ["Si", -1.36, -17.49, -1.35], ["Si", -1.36, -17.49, -4.05], ["Si", 1.33, -14.79, -1.35], ["Si", 6.71, -14.79, 1.33], ["Si", -6.74, -12.11, -6.72], ["Si", 9.4, -12.1, 1.33], ["Si", -4.05, -9.43, -6.72], ["Si", -4.05, -12.12, -6.73], ["Si", -1.36, -9.41, -4.03], ["Si", -1.36, -9.42, -6.73], ["Si", 1.33, -6.73, -4.04], ["Si", -1.36, -12.11, -4.04], ["Si", 1.33, -9.42, -1.35], ["Si", 1.34, -9.42, -4.04], ["Si", 4.02, -6.72, -1.35], ["Si", 4.02, -6.72, -4.03], ["Si", -4.05, -12.11, -4.03], ["Si", -1.36, -14.79, -1.35], ["Si", 1.33, -12.1, 1.34], ["Si", 1.33, -12.11, -1.35], ["Si", 4.02, -9.4, 1.33], ["Si", 4.02, -9.41, -1.35], ["Si", -4.05, -14.8, -1.34], ["Si", -4.05, -14.8, -4.04], ["Si", -1.36, -12.1, -1.35], ["Si", 1.32, -14.79, 1.34], ["Si", 4.01, -12.11, 4.03], ["Si", 4.02, -12.1, 1.34], ["Si", 6.73, -9.38, 4.04], ["Si", 6.71, -9.41, 1.34], ["Si", -1.38, -14.8, 1.35], ["Si", 1.33, -4.03, -4.03], ["Si", -6.75, -9.41, -4.04], ["Si", -1.38, -17.47, 1.34], ["Si", -4.04, -6.72, -4.01], ["Si", -4.05, -9.41, -4.03], ["Si", -1.39, -6.73, -1.35], ["Si", -1.37, -6.72, -4.02], ["Si", 1.33, -4.02, -1.35], ["Si", -4.05, -12.1, -1.35], ["Si", -1.37, -9.4, 1.33], ["Si", -1.37, -9.4, -1.34], ["Si", 1.33, -6.72, 1.34], ["Si", 1.32, -6.72, -1.35], ["Si", -6.74, -12.11, -1.34], ["Si", -6.74, -12.11, -4.04], ["Si", -4.04, -9.4, -1.33], ["Si", -1.37, -12.11, 1.33], ["Si", 1.33, -9.42, 4.02], ["Si", 1.33, -9.41, 1.33], ["Si", 4.05, -6.7, 4.04], ["Si", 4.02, -6.72, 1.34], ["Si", -4.06, -12.12, 1.35], ["Si", -1.38, -14.8, 4.01], ["Si", -4.02, -4.06, -1.36], ["Si", 1.34, -12.11, 4.03], ["Si", 4.03, -9.41, 6.71], ["Si", 4.03, -9.41, 4.02], ["Si", -4.05, -14.79, 4.0], ["Si", -4.05, -14.79, 1.36], ["Si", -1.36, -12.11, 4.02], ["Si", -9.41, -9.41, -4.04], ["Si", -6.73, -6.75, -1.34], ["Si", -6.74, -9.41, -1.35], ["Si", 4.03, -14.82, -9.43], ["Si", -4.02, -6.73, -1.35], ["Si", -1.35, -4.04, 1.33], ["Si", -1.37, -4.06, -1.36], ["Si", -9.41, -9.41, -1.34], ["Si", -4.04, -9.42, 1.33], ["Si", 6.7, -14.81, -6.72], ["Si", -1.37, -6.74, 1.32], ["Si", 9.42, -12.1, -6.73], ["Si", 1.34, -4.03, 1.34], ["Si", 1.32, -17.49, -9.43], ["Si", -4.06, -12.12, 4.0], ["Si", 6.7, -17.47, -4.06], ["Si", -1.37, -9.4, 4.02], ["Si", 9.4, -14.8, -4.04], ["Si", 1.34, -6.72, 4.02], ["Si", 1.34, -20.2, -6.74], ["Si", -6.73, -12.12, 1.34], ["Si", 4.04, -17.49, -6.73], ["Si", 6.71, -20.18, -4.05], ["Si", 4.03, -9.42, -9.41], ["Si", 9.39, -17.49, -4.05], ["Si", 12.1, -14.79, -1.36], ["Si", 12.11, -14.78, -4.06], ["Si", 4.02, -20.18, -4.06], ["Si", -1.34, -14.82, -12.11], ["Si", 1.33, -12.12, -9.41], ["Co", -0.01, -16.15, -10.77], ["Co", 5.37, -16.14, -5.39], ["Co", -2.7, -16.14, 2.68], ["Co", -2.7, -5.39, -2.69], ["Co", -2.7, -8.08, 0.0], ["Co", -5.4, -13.45, 2.68], ["Ni", 2.68, -13.46, -10.75], ["Ni", 5.37, -10.76, -10.75], ["Ni", -0.02, -18.84, -8.07], ["Ni", 2.67, -16.15, -8.07], ["Ni", 5.37, -13.45, -8.08], ["Ni", 8.06, -10.77, -8.07], ["Ni", 2.67, -18.84, -5.39], ["Ni", 8.07, -13.45, -5.39], ["Ni", 5.36, -18.84, -2.7], ["Ni", 8.06, -16.14, -2.7], ["Ni", 10.74, -13.45, -2.7], ["Ni", -2.7, -13.46, -10.77], ["Ni", -2.71, -16.15, -8.07], ["Ni", -0.01, -13.46, -8.07], ["Ni", 2.68, -10.77, -8.07], ["Ni", 5.38, -8.07, -8.06], ["Ni", -0.01, -16.15, -5.39], ["Ni", 2.68, -13.45, -5.39], ["Ni", 5.37, -10.77, -5.38], ["Ni", -0.02, -18.83, -2.7], ["Ni", 2.67, -16.14, -2.7], ["Ni", 5.37, -13.45, -2.7], ["Ni", 8.06, -10.76, -2.7], ["Ni", 5.36, -16.14, -0.02], ["Ni", 8.06, -13.45, -0.02], ["Ni", -5.39, -13.46, -8.07], ["Ni", -2.7, -10.77, -8.07], ["Ni", -2.7, -13.46, -5.38], ["Ni", -0.01, -10.76, -5.38], ["Ni", 2.68, -8.07, -5.38], ["Ni", -2.71, -16.14, -2.69], ["Ni", -0.01, -13.45, -2.7], ["Ni", 2.68, -10.76, -2.7], ["Ni", 5.37, -8.07, -2.69], ["Ni", -0.02, -16.14, -0.01], ["Ni", 2.68, -13.45, 0.0], ["Ni", 5.37, -10.75, -0.01], ["Ni", 5.37, -13.44, 2.67], ["Ni", 8.06, -10.75, 2.67], ["Ni", -5.39, -10.77, -5.38], ["Ni", -2.7, -8.08, -5.38], ["Ni", -5.4, -13.45, -2.69], ["Ni", -2.7, -10.76, -2.7], ["Ni", -0.01, -8.07, -2.69], ["Ni", 2.68, -5.37, -2.69], ["Ni", -2.7, -13.45, -0.02], ["Ni", -0.01, -10.76, -0.01], ["Ni", 2.67, -8.06, -0.01], ["Ni", -0.02, -13.44, 2.67], ["Ni", 2.68, -10.74, 2.67], ["Ni", 5.36, -8.06, 2.68], ["Ni", 5.37, -10.75, 5.36], ["Ni", -8.08, -10.78, -2.69], ["Ni", -5.39, -8.08, -2.7], ["Ni", -5.39, -10.77, -0.01], ["Ni", 0.0, -5.38, 0.0], ["Ni", -2.7, -10.77, 2.68], ["Ni", 0.0, -8.07, 2.68], ["Ni", 2.68, -5.38, 2.68], ["Ni", -2.69, -13.44, 5.36], ["Ni", -0.01, -10.76, 5.36], ["Ni", 2.68, -8.07, 5.37], ["Ni", 8.06, -8.08, -10.75]]}, "notes_on_the_results": {"doubts": ["In r²SCAN, PBEsol and LDA the cells differ so much that the value is over 15% unsure.", "In r²SCAN, PBEsol and LDA a higher range of η moves the value by over 20%."]}, "run_times": ["relaxations with the learned potential PET-MAD, and not DFT, 4 runs (207 atoms): 50 to 76 s each on 4 vCPUs (AMD EPYC).", "PBEsol test for moments, in VASP, 4 runs (207 atoms): 1,448 to 2,205 s each on 32 vCPUs (AMD EPYC, Intel Xeon).", "PBEsol relaxation, in VASP, 4 runs (207 atoms): 471 to 1,249 s each on 32 vCPUs (AMD EPYC, Intel Xeon).", "r²SCAN single point with optical matrix elements, in VASP, 6 runs (207 atoms): 1,593 to 3,221 s each on 32 vCPUs (AMD EPYC).", "PBEsol single point with optical matrix elements, in VASP, 6 runs (207 atoms): 1,306 to 2,184 s each on 32 vCPUs (AMD EPYC, Intel Xeon).", "LDA single point with optical matrix elements, in VASP, 6 runs (207 atoms): 1,118 to 2,445 s each on 32 vCPUs (AMD EPYC, Intel Xeon)."]}